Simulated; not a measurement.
{"formula": "Y6PuO12", "space_group": "R-3", "property": "altermagnetism and spin splitting", "method": {"name": "r²SCAN+U (U = 1 eV on Pu)", "program": "dft", "known_error": "Its classing of a given order agreed with a second analysis for all 137 antiferromagnets in our tests, so it is as sure as the calculated order and structure."}, "notes": ["These values belong to the calculated collinear order, which may well not be the real one, and another order would have others.", "The values leave out spin–orbit coupling.", "The remaining notes are on the crystal's structure and ground state.", "The moments on plutonium are the spins alone, without the orbital moment, which opposes the spin and is usually as large or larger. The real moments on plutonium, and their order, may be quite different, or they may vanish.", "r²SCAN+U can choose the wrong magnetic order, or give one to a crystal that really has none."], "caution": "The crystal's structure or ground state is in some doubt; see the notes after the results.", "structure": {"cell": {"a": 9.904, "c": 9.386}, "sites": [["Y", "18f", 0.0389, 0.252, 0.6419], ["Pu", "3a", 0, 0, 0], ["O", "18f", 0.0308, 0.2216, 0.3988], ["O", "18f", 0.0386, 0.196, 0.8875]], "relaxed_in": "r²SCAN+U (U = 1 eV on Pu)", "starting_structure": "a calculated one from the Alexandria database"}, "values": {"is_altermagnet": false, "largest_spin_moment_within_a_sphere_μB": 2.14}, "ground_state": {"method": "r²SCAN+U", "program": "dft", "energy_above_hull_meV_per_atom": 0, "magnetic_order": "antiferromagnetic", "kind_of_order_is_decided_in_this_method": false}, "notes_on_the_results": {"notes": ["In the calculated order, spins are opposed in 2/3 of the Pu–Pu pairs at 6.52 Å and in 2/3 at 8.48 Å. The real crystal's pattern can be another.", "It isn't an altermagnet, since a translation takes one spin's atoms to the other's, which makes the two spins' bands the same at every k-point. None of the orders that were searched is one.", "The remaining notes are on the crystal's structure and ground state.", "The magnetic order is undecided, since the lowest states are too close to rank with confidence.", "The gap depends on the order: in r²SCAN+U and on the same k-points, another state, with a net moment of 2.0 μB per formula unit, has a gap that is 0.07 eV narrower.", "An order of the f orbitals strains the crystal by up to 0.3% and shifts atoms by up to 0.02 Å, which is averaged out in the structure that is given."]}}